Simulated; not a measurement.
{"formula": "RuRhAl2", "space_group": "P4/mmm", "property": "optical response and colour of a metal", "method": {"name": "r²SCAN", "program": "dft", "known_error": "In our tests on 21 metals, its reflectance near 633 nm missed the measured one by 4 percentage points in the median, but by 19 to 28 in copper, TiN and AuAl₂, and in an earlier test by 38 in VN."}, "notes": ["The spectrum is that of independent particles, without local fields or spin–orbit coupling. The free electrons' damping isn't calculated, but taken as 0.1 eV. The transitions between bands are smeared by 0.1 eV, and their lifetimes, which would smooth peaks and dips, are left out.", "A reflectance is a flat surface's at normal incidence, and the colour is that of its mirror reflection in daylight. They and ε are means over polarisations. The film is free-standing and has that mean ε, and the sunlight is AM1.5G. The sphere is far smaller than the wavelength, and a value for a range is a mean over photon energy.", "The lowest plasmon is taken as the first energy at which ε₁ rises through zero with an ε₂ under 2, or under 5 if that zero is sharp. The strongest peak of energy loss can lie far higher. Over 8 eV ε₁ often grazes zero, so the plasmon can be many eV wide, and another zero could have counted. Its energy hasn't been tested against measurement."], "structure": {"cell": {"a": 2.977, "c": 5.961}, "sites": [["Ru", "1a", 0, 0, 0], ["Rh", "1b", 0, 0, 0.5], ["Al", "2h", 0.5, 0.5, 0.2438]], "relaxed_in": "r²SCAN", "starting_structure": "a calculated one from the Open Quantum Materials Database"}, "values": {"unscreened_plasma_energy_of_free_electrons_eV": 5.97, "least_unscreened_plasma_energy_over_polarisations_eV": 5.9, "polarisation_of_plasmon_and_onset": "none, as they are those of the mean ε", "lowest_plasmon_eV": 20.98, "interband_onset_eV": null, "reflectance_percent": {"450 nm": 42, "550 nm": 42, "633 nm": 44, "650 nm": 45}, "permittivity_at_633_nm": {"ε1": -0.12, "ε2": 12}, "interband_ε2": {"0.5 eV": 32, "0.75 eV": 23, "1 eV": 14, "1.25 eV": 10, "1.5 eV": 10, "2 eV": 11, "3 eV": 10, "5 eV": 5.1}, "plasmonic_quality_−ε1/ε2_at_633_nm": 0.01, "colour_CIELAB": {"L*": 71, "a*": 3, "b*": 1, "C*": 3}, "sunlight_absorbed_by_an_opaque_piece_percent": 43, "daylight_through_a_10_nm_film_percent": 38, "width_of_hyperbolic_range_eV": 0.0, "absorption_of_a_small_sphere_in_water_um2_per_um3": {"400 to 700 nm": 20, "700 to 1350 nm": 9.1}, "mean_interband_ε2_from_800_to_2500_nm": 17}, "ground_state": {"method": "r²SCAN", "program": "dft", "energy_above_hull_meV_per_atom": 17, "magnetic_order": "none"}, "notes_on_the_results": {"notes": ["The free electrons' plasma energy is 5.97 eV (6.0 across c and 5.9 along c). The mean ε₁ first rises through zero at 1.98 eV, but with an ε₂ of 12 that is too damped to count as a plasmon. The lowest zero that is sharp, or has little loss, is the plasmon at 20.98 eV.", "Up to 8 eV, the mean ε₂ of the transitions between bands has a local peak of 8.5 at 6.9 eV. It is already over 1 at 0.3 eV, the lowest energy that is looked at, so no onset is given. A clear window, in which it stays under 1 just above the plasmon, is looked for only where the plasmon lies under 5 eV.", "At 633 nm, by axis, ε is −0.84 + 13i across c and 1.3 + 9.1i along c. Depending on the polarisation, it reflects 48% across c and 38% along c, a contrast of 10 points.", "Between 0.5 and 5 eV, a small sphere of it in water absorbs with its most prominent peak at 4.97 eV, where its cross-section for each volume is 64 μm² per μm³ and ε is 0.12 + 5.3i for the polarisation that absorbs most. The sphere's plasmon needs ε₁ near −3.5 and a small ε₂.", "From 4.30 eV to 4.92 eV, ε₁ is negative for one polarisation and positive for another, and that is the widest of several such stretches. But to count as hyperbolic it has to be larger in size than ε₂ in both, and no such range is 0.05 eV wide. Within that stretch it comes nearest at 4.56 eV, where ε is 0.76 + 6.6i across c and −0.67 + 7.4i along c.", "The remaining notes are on the crystal's structure and ground state.", "The crystal lies 17 meV per atom above another structure of this formula, one from the Materials Project in space group Fm-3m."]}, "run_times": {"this_property": ["r²SCAN single point with independent-particle optics (4 atoms, 1,000 k-points, 48 bands, k·p interpolation between the k-points): 43 s on 4 vCPUs (Intel Xeon)."]}}